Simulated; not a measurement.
{"formula": "ZrPd3", "space_group": "P6_3/mmc", "property": "relaxed structure and ground state", "method": {"name": "vdW-DF3-opt2", "program": "VASP 6.6.1", "in_general": "The crystal is relaxed with density functional theory in VASP, a plane-wave PAW code, using vdW-DF3-opt2, a nonlocal van der Waals functional, with spin. DFT starts from a learned potential's guess (PET-MAD or PET-OMat) where that lies near the starting structure, and from the starting structure too where the guess goes far. A few collinear magnetic orders are tried wherever a moment survives, and the relaxation keeps the starting symmetry unless such an order lowers it. All this is at 0 K, for perfectly ordered crystals, without zero-point energy, spin–orbit coupling or a Hubbard U. VASP gives the energies, forces and stresses, and our own optimiser moves the atoms and the cell, with the stress corrected for the finite cutoff."}, "structure": {"cell": {"a": 5.639, "c": 9.268}, "sites": [["Zr", "2a", 0, 0, 0], ["Zr", "2c", "1/3", "2/3", 0.25], ["Pd", "6g", 0.5, 0, 0], ["Pd", "6h", 0.8306, 0.6612, 0.25]], "relaxed_in": "vdW-DF3-opt2", "starting_structure": "a measured one from the Crystallography Open Database", "before_relaxation": {"space_group": "P6_3/mmc", "cell": {"a": 5.612, "c": 9.235}, "sites": [["Zr", "2a", 0, 0, 0], ["Zr", "2c", "1/3", "2/3", 0.25], ["Pd", "6g", 0.5, 0, 0], ["Pd", "6h", 0.833, 0.666, 0.25]]}}, "values": {"volume_Å3_per_atom": 15.95, "density_g_per_cm3": 10.68, "formation_energy_eV_per_atom": -0.861, "band_gap_eV": 0.0, "magnetic_order": "none"}, "measured": ["Measured at an unlisted temperature: a = 5.612 Å and c = 9.235 Å (Transactions of the Metallurgical Society of AIME 215, 976, 1959; COD 1523504). The relaxed volume is 1.3% larger. In the measured cell, the relaxed fractional coordinates put every atom within 0.03 Å of its measured place."], "notes_on_the_results": {"notes": ["Relaxed ZrPd₃: space group P6_3/mmc, 16 atoms in the primitive cell, 15.95 Å³ per atom, 10.68 g/cm³", "Neighbours: Zr1 has 12 Pd (6 at 2.82 and 6 at 2.85 Å) [cuboctahedron]. Zr2 has 12 Pd (6 at 2.82 and 6 at 2.83 Å) [anticuboctahedron]. Pd1 has 8 Pd at 2.82 Å and 4 Zr (2 at 2.82 and 2 at 2.83 Å) [cuboctahedron]. Pd2 has 8 Pd (2 at 2.77, 4 at 2.82 and 2 at 2.87 Å) and 4 Zr (2 at 2.82 and 2 at 2.85 Å) [anticuboctahedron]. The shortest Zr–Zr distance is 4.00 Å.", "Formation energy: −0.861 eV per atom, from hcp Zr (space group P6_3/mmc) and fcc Pd (space group Fm-3m, ferromagnetic in vdW-DF3-opt2, unlike the real metal).", "Magnetism: no moments. No lower state came from starting with parallel spins.", "Band gap (vdW-DF3-opt2): none, so it is a metal. Its electrons could fill whole bands, but these overlap the next by at least 1.03 eV. The density of states at the Fermi level, averaged over about 0.1 eV, is 0.21 per eV per atom."]}, "run_times": {"this_calculation": ["VASP, vdW-DF3-opt2 single point, 4 runs (16 atoms): from 1.8 min (32 k-points, spin-polarised, light settings) to 3.1 min (144 k-points, spin-polarised, light settings) on 32 vCPUs, summing to 9.2 min.", "The learned potential PET-OMat, finite-difference Hessian to precondition DFT's relaxation (16 atoms): 13 s on 4 vCPUs (AMD EPYC).", "VASP, vdW-DF3-opt2 relaxation (16 atoms, 108 k-points, 3 steps): 8.5 min on 32 vCPUs (Intel Xeon).", "VASP, vdW-DF3-opt2 single point with band energies (16 atoms, 245 k-points, bands at 64 k-points): 5.3 min on 32 vCPUs (AMD EPYC).", "Together these used 12 vCPU-hours."]}}